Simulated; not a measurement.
{"formula": "Ag2CdSnSeS3", "space_group": "Cm", "property": "surface energy and band edges", "of": {"face": "(1 1 1)", "terminations": ["half a plane of Ag, with S at 0.63 Å beneath it as cut", "half a plane of Ag, with S at 0.33 Å beneath it as cut"]}, "method": {"name": "r²SCAN+rVV10 on a slab", "program": "dft"}, "notes": ["The cut leaves half of one plane on each side, and a face that ends in a whole plane can have very different values.", "The cut breaks 5.8 Ag–S (2.51 to 2.53 Å), 1.7 Cd–S (2.55 Å), 1.7 Sn–Se (2.54 Å) and 0.8 Ag–Se (2.67 Å) bonds per nm², for the two new faces together.", "The slab's two sides differ, so its energy and stress are their means, and any pair of numbers is in the order of the terminations.", "The slab is bare and stoichiometric. A learned potential (PET-OMat) chose its cut.", "The values leave out spin–orbit coupling.", "The remaining notes are on the crystal's structure and ground state.", "r²SCAN+rVV10 puts Cu's and Ag's filled d levels too high, so such a compound's gap is typically 0.6 to 1.1 eV too narrow, and can close."], "caution": "Some of these results are doubtful; see the notes after them.", "values": {"mean_surface_energy_J_per_m2": null, "ionisation_energy_eV": null, "electron_affinity_eV": null}, "structure": {"cell": {"a": 8.214, "b": 8.092, "c": 7.252, "beta": 124.16}, "sites": [["Ag", "4b", 0, 0.2295, 0], ["Cd", "2a", 0.4849, 0, 0.481], ["Sn", "2a", 0.9853, 0, 0.4856], ["Se", "2a", 0.3576, 0, 0.7452], ["S", "2a", 0.8603, 0, 0.7182], ["S", "4b", 0.3681, 0.261, 0.2417]], "relaxed_in": "r²SCAN+rVV10", "starting_structure": "a calculated one from the Open Quantum Materials Database", "slab": {"atoms": 96, "thickness_A": 19.8, "surface_cell": {"a": 10.87, "b": 11.53, "gamma": 104.8}}}, "ground_state": {"method": "r²SCAN+rVV10", "program": "dft", "energy_above_hull_meV_per_atom": 23, "magnetic_order": "none"}, "notes_on_the_results": {"notes": ["As cut, the slab has an electric field inside, from a polar cut or from charge that passes between its sides, and it wasn't relaxed. Another termination of this face needn't have one. Such a field tilts a slab's levels, and makes its energy depend on its thickness. So its figures are unreliable, and none is given as a value."], "on_the_method": {"known_error": "None applies, since it gives no value."}}, "run_times": {"this_property": ["The learned potential PET-OMat, first guess at the structure, which DFT may not use (8 atoms): 15 s on 4 vCPUs (Intel Xeon).", "The learned potential PET-OMat, screening and relaxations of candidate slabs, 4 runs (at most 128 atoms): from 34 s (1 face) to 3.3 min (14 faces) on 16 vCPUs (Intel Xeon), summing to 5.7 min.", "r²SCAN+rVV10 single point, 18 runs: from 19 s (16 atoms, 99 k-points) to 8.0 min (96 atoms, 25 k-points, cell with vacuum) on 16 vCPUs (AMD EPYC), summing to 35 min.", "r²SCAN+rVV10 single point, 4 runs (8 atoms): from 18 s (150 k-points) to 33 s (165 k-points) on 4 vCPUs (AMD EPYC), summing to 1.8 min.", "r²SCAN+rVV10 relaxation in a fixed cell, 5 runs (cell with vacuum): from 47 s (24 atoms, 16 k-points, 5 steps) to 1.9 min (48 atoms, 12 k-points, 7 steps) on 16 vCPUs (AMD EPYC), summing to 6.6 min.", "r²SCAN+rVV10 single point with band energies, 2 runs (48 atoms, 15 k-points, bands at 22 k-points, cell with vacuum): 1.8 to 2.2 min each on 16 vCPUs (AMD EPYC).", "r²SCAN+rVV10 single point with band energies, 2 runs (8 atoms, bands at 1 k-point): 12 s (75 k-points) and 15 s (100 k-points) on 4 vCPUs (AMD EPYC).", "HSE06 single point with band energies (8 atoms, 75 k-points, bands at 1 k-point): 32 s on 16 vCPUs (AMD EPYC).", "HSE06 single point, 2 runs (32 atoms, 6 k-points, cell with vacuum): 15 to 16 min each on 16 vCPUs (AMD EPYC).", "Together these used 22 vCPU-hours.", "These runs were for 6 cuts of its faces together."]}}